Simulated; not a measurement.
{"formula": "Ge3Si", "space_group": "P-4m2", "property": "core-level binding energy in X-ray photoemission", "of": {"line": "Si 2p3/2"}, "method": {"name": "HSE06 without the valence electrons' spin–orbit coupling, with a core electron taken out of one atom in a supercell of 32 atoms, and the valence electrons relaxed (ΔSCF)", "program": "dft", "known_error": "In our tests without moments, this calculation in HSE06 missed 25 measured lines of B to Ti by 0.45 eV on average, mostly on the low side."}, "notes": ["The hole leaves the supercell charged. The DFT code adds 0.16 eV for its periodic images, with the electrons' permittivity of 14.6 to 14.7 that it gives in r²SCAN.", "Counted from the valence band's top, an energy tells as much of that top as of the atom's charge, and a spectrum that is counted from the Fermi level would lie higher.", "The energies are the calculation's own, with no measured line to set their scale. In the supercell, the DFT code's search for a lower state of the electrons was off. Satellites, vibrations and surfaces are left out."], "structure": {"cell": {"a": 3.967, "c": 5.604}, "sites": [["Ge", "1a", 0, 0, 0], ["Ge", "2g", 0, 0.5, 0.2557], ["Si", "1c", 0.5, 0.5, 0.5]], "relaxed_in": "r²SCAN", "starting_structure": "an ordered model of a disordered alloy, made by putting other elements into a structure from the Materials Project or the Crystallography Open Database and relaxing it with the learned potential PET-OMat"}, "values": {"binding_energy_from_the_valence_band_top_eV": 99.35, "counted_from": "the valence band's top"}, "ground_state": {"method": "r²SCAN", "program": "dft", "energy_above_hull_meV_per_atom": 8, "magnetic_order": "none"}, "notes_on_the_results": {"notes": ["The same calculation in plain r²SCAN gives 101.21 eV. Part of that difference is the core's own, and alike in all of the element's crystals.", "The remaining notes are on the crystal's structure and ground state.", "At its size, the gap in r²SCAN is typically 20 to 40% too narrow, by our tests, and can be under half the real one."]}, "run_times": {"this_property": ["HSE06 single point (4 atoms, 128 k-points): 10 s on 16 vCPUs (AMD EPYC).", "r²SCAN DFPT permittivity and Born charges with their ground state (4 atoms, 392 k-points, 2,304-point k-mesh for the density and further k-points of its own for the field's response): 53 s on 4 vCPUs (AMD EPYC).", "pydefect, image-charge correction: 2 s on 4 vCPUs (AMD EPYC).", "HSE06 ΔSCF core-level binding energy from a ground state and a spin-polarised core-hole run (32 atoms, 16 k-points): 13 min on 16 vCPUs (AMD EPYC).", "r²SCAN single point (4 atoms, 128 k-points): 4 s on 4 vCPUs (AMD EPYC).", "r²SCAN ΔSCF core-level binding energy from a ground state and a spin-polarised core-hole run (32 atoms, 16 k-points): 41 s on 16 vCPUs (AMD EPYC).", "Together these used 3.9 vCPU-hours."]}}